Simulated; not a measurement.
{"formula": "CaEuSb", "space_group": "I4/mmm", "property": "band gap", "method": {"name": "HSE06, without phonons or spin–orbit coupling", "program": "our DFT code", "known_error": "In our tests on three rock-salt chalcogenides of divalent europium, HSE06's gap was 1 to 1.5 eV narrower than the measured one, and we have no test on its other compounds."}, "notes": ["Whether the gap is direct is judged in the zone of the magnetic cell, which is twice as large as the crystal's primitive cell and folds its bands.", "With divalent europium this gap depends on the code: VASP's is usually about 0.3 eV narrower than our DFT code's.", "HSE06 with spin–orbit coupling isn't set up here for magnets.", "Spin–orbit coupling, which is left out, may change this gap.", "The remaining notes are on the crystal's structure and ground state.", "r²SCAN can make the volume of a compound of divalent Eu 5% too small."], "caution": "The crystal's structure or ground state is in some doubt; see the notes after the results.", "values": {"band_gap_eV": 0.28, "gap_type": "indirect", "least_direct_gap_eV": 0.62, "band_gap_with_spin_orbit_eV": null}, "structure": {"cell": {"a": 4.76, "c": 17.107}, "sites": [["Ca", "4c", 0, 0.5, 0], ["Eu", "4e", 0, 0, 0.1758], ["Sb", "4e", 0, 0, 0.3673]], "relaxed_in": "r²SCAN+rVV10", "starting_structure": "a guess, made by putting other elements into another crystal's structure, and relaxing or resizing it with learned potentials"}, "ground_state": {"method": "r²SCAN+rVV10", "program": "our DFT code", "energy_above_hull_meV_per_atom": 0, "band_gap_eV": 0.0, "band_gap_with_spin_orbit_eV": 0.0, "magnetic_order": "antiferromagnetic"}, "notes_on_the_results": {"notes": ["The remaining notes are on the crystal's structure and ground state.", "r²SCAN puts europium's filled 4f states too high, which often closes a gap. In that functional the crystal's electrons nearly fill whole bands, so the real one may well be a semiconductor.", "Spin–orbit coupling takes the ground state's density of states at the Fermi level from 0.30 to 0.80 per eV per atom. So large a change may come from a sharp peak, and is then unreliable.", "r²SCAN+rVV10 can choose the wrong magnetic order in a metal."]}, "run_times": {"this_property": ["Our DFT code, HSE06 single point with band energies, 4 runs (12 atoms, 36 k-points, spin-polarised): from 68 s (bands at 4 k-points) to 97 s (bands at 10 k-points) on 16 vCPUs (Intel Xeon), summing to 5.8 min.", "Our DFT code, HSE06 single point with band energies (12 atoms, 36 k-points, bands at 4 k-points, spin-polarised): 52 s on 32 vCPUs (Intel Xeon).", "Our DFT code, PBEsol+U single point, 2 runs (12 atoms, 9 k-points, spin-polarised): 10 to 15 s each on 4 vCPUs (Intel Xeon).", "Our DFT code, PBEsol+U search for the lowest filling of the orbitals (12 atoms, 9 k-points, spin-polarised, light settings): 24 s on 4 vCPUs (Intel Xeon).", "Together these used 2.1 vCPU-hours."]}}